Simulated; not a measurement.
{"formula": "MgZn3Te4", "space_group": "I-42m", "property": "quasiparticle band gap", "method": {"name": "G₀W₀ from r²SCAN, without phonons or spin–orbit coupling, but for the values that name the coupling", "program": "dft", "known_error": "In our tests on 16 semiconductors with heavy atoms, none an oxide, G₀W₀ from r²SCAN missed the measured band gap by 0.2 eV on average without spin–orbit coupling, and by 0.13 with it."}, "notes": ["For the gap with spin–orbit coupling, each band edge is moved as the coupling moves it in r²SCAN.", "The DFT code gives the quasiparticle levels, and our own scripts extrapolate them in plane waves and k-points and interpolate them onto a denser mesh of k-points."], "structure": {"cell": {"a": 6.179, "c": 12.318}, "sites": [["Mg", "2a", 0, 0, 0], ["Zn", "2b", 0, 0, 0.5], ["Zn", "4d", 0, 0.5, 0.25], ["Te", "8i", 0.2409, 0.2409, 0.3713]], "relaxed_in": "r²SCAN+rVV10", "starting_structure": "a calculated one from the Alexandria database"}, "values": {"band_gap_eV": 2.84, "gap_type": "direct", "valence_top_at": "Γ", "conduction_bottom_at": "Γ", "least_direct_gap_eV": 2.84, "numerical_error_eV": 0.07, "quasiparticle_weight_at_valence_top": 0.78, "quasiparticle_weight_at_conduction_bottom": 0.8, "gap_between_the_same_states_in_r²SCAN_eV": 2.04, "gap_between_the_same_states_with_bare_exchange_eV": 8.0, "band_gap_with_spin_orbit_eV": 2.57, "least_direct_gap_with_spin_orbit_eV": 2.57}, "measured": ["Measured on MgZn3Te4 (alloy, F-43m): band gap 2.4 eV (UV-vis-NIR transmittance)."], "ground_state": {"method": "r²SCAN+rVV10", "program": "dft", "energy_above_hull_meV_per_atom": 14, "band_gap_eV": 2.01, "band_gap_with_spin_orbit_eV": 1.74, "magnetic_order": "none"}, "notes_on_the_results": {"notes": ["G₀W₀ starts from r²SCAN without rVV10, whose gap on this structure is 2.04 eV.", "On 32 k-points, with the screening and the empty bands cut off at 100 eV, G₀W₀'s gap is an unconverged 2.79 eV. Extrapolating the mesh, from 16 and 32 points, changes that by +0.05 eV. Extrapolating the basis, by runs with harder PAW files and cutoffs of up to 260 eV on a coarser mesh, and by a remainder that is fitted to higher cutoffs in small cells, changes it by −0.01 eV. The numerical error is about ±0.07 eV, mostly from the basis."]}, "run_times": {"this_property": ["G₀W₀@r²SCAN quasiparticle energies with their ground state, 5 runs (8 atoms): from 10 s (4 k-points, 589 bands, 100 eV screening cutoff) to 55 s (32 k-points, 589 bands, 100 eV screening cutoff) on 4 vCPUs (AMD EPYC), summing to 2.5 min.", "G₀W₀@r²SCAN quasiparticle energies with their ground state (8 atoms, 4 k-points, 2,306 bands, 260 eV screening cutoff): 47 s on 16 vCPUs (AMD EPYC).", "r²SCAN+rVV10 single point with band energies (8 atoms, 36 k-points, bands at 6 k-points): 7 s on 4 vCPUs (AMD EPYC).", "r²SCAN single point, 2 runs (8 atoms): 6 s (36 k-points) and 8 s (200 k-points) on 4 vCPUs (Intel Xeon 6975P-C).", "r²SCAN single point with band energies, 2 runs (8 atoms, 36 k-points): 6 s (bands at 13 k-points) and 10 s (bands at 49 k-points) on 4 vCPUs (AMD EPYC 9R45).", "r²SCAN+SOC single point with band energies (8 atoms, 36 k-points, with a search for the band edges over many further k-points): 9 s on 16 vCPUs (AMD EPYC).", "Together these used 27 vCPU-minutes."]}}